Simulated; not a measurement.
{"formula": "V3Mn2Al2", "space_group": "R-3m", "property": "Bader charges", "method": {"name": "r²SCAN, with Bader's analysis of the density", "program": "our DFT code", "known_error": "In our tests on over 100 crystals, our DFT code's and VASP's mean charges of an element differed by 0.01 e in the median, and by about 0.3 e at most, in perchlorates, where our DFT code's match a calculation with all the electrons."}, "notes": ["Sites are numbered by element in the order of the structure's list, and are given only where an element's atoms differ by 0.05 e or more.", "A Bader charge is not an oxidation state: in a salt it's usually smaller, and in an alloy it also counts how the atoms share the space.", "Our own script averages the atoms' charges, and gives any maximum of the density on a bond between two like atoms of a non-metal or metalloid to those atoms.", "Electrons between the atoms, as in an electride, count as an atom's unless the density has a maximum there.", "The remaining notes are on the crystal's structure and ground state.", "r²SCAN can give a metal moments that are too large, or that the real one lacks, and can choose the wrong order.", "r²SCAN's large moments on V made several metals' volumes over 5% too large in our tests."], "values": {"mean_charges_e": {"V": 0.31, "Mn": -0.82, "Al": 0.36}, "charges_of_unlike_sites_e": {"V1": 0.52, "V2": 0.2}, "mean_basin_volumes_Å3": {"V": 12.8, "Mn": 16.3, "Al": 12.2}}, "structure": {"cell": {"a": 4.261, "c": 18.21}, "sites": [["V", "3a", 0, 0, 0], ["V", "6c", 0, 0, 0.1487], ["Mn", "6c", 0, 0, 0.2856], ["Al", "6c", 0, 0, 0.4269]], "relaxed_in": "r²SCAN", "starting_structure": "a calculated one from the Alexandria database"}, "ground_state": {"method": "r²SCAN", "program": "our DFT code", "energy_above_hull_meV_per_atom": 11, "magnetic_order": "antiferromagnetic"}, "run_times": {"this_property": ["Our DFT code, r²SCAN single point with Bader charges (14 atoms, 578 k-points, spin-polarised): 33 s on 16 vCPUs (AMD EPYC)."]}}